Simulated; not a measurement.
{"formula": "Ti6NbMo2", "space_group": "P-3m1", "property": "magnetic ground state among collinear orders", "method": {"name": "r²SCAN", "program": "dft", "known_error": "On metals with no moment on V to Ni or in an f shell in our tests, it told rightly whether a magnet has a net moment or is an antiferromagnet in 4 of 7, gave moments to 7 of 18 that have no magnetic order, and made weak magnets' moments several times too large. Its competing phases and elements may have used any of our builds. Put on one zero, their energies agreed within 0.13 meV per atom in nine of ten, but about one magnetic run in fifty ended in another state."}, "notes": ["The moments are spins alone, and a site's is that within a sphere whose radius is about 0.4 of its atom's shortest bond.", "A label such as Ti1 counts that element's sites, in the structure's order.", "The polarisation is averaged over about 0.1 eV."], "caution": "Some of these results are doubtful; see the notes after them.", "values": {"magnetic_order": "ferrimagnetic", "kind_of_order_is_decided_in_this_method": true, "net_moment_μB_per_formula_unit": 1.88, "magnetisation_T": 0.15, "site_moments_μB": {"Ti1": 0.36, "Ti2": 0.09, "Ti3": 0.47, "Nb": -0.33, "Mo": -0.14}, "spin_polarisation_at_fermi_level_percent": 32, "list_of_orders": [{"order": "the ground state's order (spins opposed in all of the Nb–Ti1 pairs at 2.56 Å and none of the Ti1–Ti3 pairs at 2.84 Å)", "energy_meV_per_magnetic_atom": 0}, {"order": "spins opposed in 1/3 of the Ti1–Ti3 pairs at 2.84 Å (0.2 μB on only 1/3 of the Ti and 0.1 μB on Nb)", "energy_meV_per_magnetic_atom": 11.6}, {"order": "spins opposed in all of the Ti2–Ti3 pairs at 4.93 Å (0.2 μB on only 2/3 of the Ti and 0.1 μB on Nb)", "energy_meV_per_magnetic_atom": 13.6}]}, "structure": {"cell": {"a": 4.737, "c": 7.746}, "sites": [["Ti", "2c", 0, 0, 0.331], ["Ti", "2d", "1/3", "2/3", 0.1295], ["Ti", "2d", "1/3", "2/3", 0.766], ["Nb", "1a", 0, 0, 0], ["Mo", "2d", "1/3", "2/3", 0.4456]], "relaxed_in": "r²SCAN", "starting_structure": "a calculated one from the Alexandria database"}, "ground_state": {"method": "r²SCAN", "program": "dft", "energy_above_hull_meV_per_atom": 69}, "notes_on_the_results": {"notes": ["By their coarse meshes of k-points, the list's energies can be several meV off.", "Spins are opposed in all of the Nb–Ti1 pairs at 2.56 Å and in none of the Ti1–Ti1 pairs at 2.62 Å. DFT often gives a metal weak moments that the real one lacks, so this one's may not be real.", "This is the lowest state found from 23 collinear starts. The list's distances and energies, per magnetic atom, are from rougher runs with fewer k-points, on the structure relaxed from parallel spins. Some spins of a parallel start turned over by themselves, so there is no relaxed parallel state to compare with. The list leaves out the state without moments, which lies at +15.0. The atoms that count as magnetic here are 2/3 of the Ti and all of the Nb."]}}